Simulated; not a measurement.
{"formula": "CaAc2ZrO6", "space_group": "P2_1/c", "property": "band gap", "method": {"name": "HSE06, without phonons or spin–orbit coupling, but for the values that name the coupling", "program": "dft"}, "notes": ["HSE06's band edges were sought on its k-mesh, at points where the ground state's bands lie at or near their edges, and where its own levels pointed to a narrower gap. So a place that symmetry doesn't fix is usually taken from those bands, and is only rough.", "The change that spin–orbit coupling makes to the gap is from HSE06 made self-consistent with it.", "Coordinates of k are in the reciprocal axes of the conventional cell."], "structure": {"cell": {"a": 5.931, "b": 6.092, "c": 10.335, "beta": 125}, "sites": [["Ca", "2a", 0, 0, 0], ["Ac", "4e", 0.2362, 0.0473, 0.7484], ["Zr", "2d", 0.5, 0, 0.5], ["O", "4e", 0.1618, 0.1894, 0.4479], ["O", "4e", 0.2523, 0.7155, 0.4398], ["O", "4e", 0.3687, 0.042, 0.2636]], "relaxed_in": "r²SCAN", "starting_structure": "a calculated one from the Alexandria database"}, "values": {"band_gap_eV": 6.07, "gap_type": "indirect", "valence_top_at": "near k = (0.33, 0, −0.35)", "conduction_bottom_at": "Γ", "least_direct_gap_eV": 6.16, "least_direct_gap_at": "near k = (0.2, 0, −0.2)", "band_gap_with_spin_orbit_eV": 6.04, "least_direct_gap_with_spin_orbit_eV": 6.13}, "ground_state": {"method": "r²SCAN", "program": "dft", "energy_above_hull_meV_per_atom": 0, "band_gap_eV": 4.98, "band_gap_with_spin_orbit_eV": 4.96, "magnetic_order": "none"}, "notes_on_the_results": {"on_the_method": {"known_error": "In our tests on 19 crystals other than halides to which it gave over 6 eV, HSE06 missed the measured gap, mostly an edge of absorption, by 0.65 eV on average, and was usually too narrow."}}, "run_times": {"this_property": ["HSE06 single point with band energies, 2 runs (20 atoms): 18 s (18 k-points, bands at 1 k-point) and 28 s (24 k-points, bands at 7 k-points) on 32 vCPUs (Intel Xeon).", "HSE06+SOC single point with band energies (20 atoms, 18 k-points, bands at 1 k-point): 13 min on 32 vCPUs (Intel Xeon).", "Together these used 7.1 vCPU-hours."]}}